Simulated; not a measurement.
{"formula": "GeP2S6", "space_group": "R3", "property": "electric field gradients and quadrupole couplings", "method": {"name": "r²SCAN+rVV10", "program": "dft", "known_error": "In our tests on 74 crystals, 83 quadrupole couplings of various elements lay typically 10% from the measured ones, and within 25% four times in five, though small ones can be far off."}, "notes": ["The gradients are for atoms at rest. Vzz is the tensor's principal value of largest size. A coupling is the size of eQVzz/h, for the isotope's tabulated quadrupole moment Q (Stone, IAEA, INDC(NDS)-0833, 2021). A site's number counts its element's sites in the structure's order.", "The remaining notes are on the crystal's structure and ground state.", "The gap in r²SCAN+rVV10 is typically 20 to 30% too narrow, by our tests."], "caution": "Some of these results are doubtful; see the notes after them.", "structure": {"cell": {"a": 5.881, "c": 19.144}, "sites": [["Ge", "3a", 0, 0, 0], ["P", "3a", 0, 0, 0.2755], ["P", "3a", 0, 0, 0.39], ["S", "9b", 0.0113, 0.3548, 0.7497], ["S", "9b", 0.0129, 0.6565, 0.5833]], "relaxed_in": "r²SCAN+rVV10", "starting_structure": "a calculated one from the Alexandria database"}, "values": {"sites": {"Ge": {"Vzz_1e21_V_per_m2": -0.49, "asymmetry": 0.0, "isotope": "73Ge", "quadrupole_coupling_size_MHz": 2.33, "highest_NQR_line_MHz": 0.389}, "P1": {"Vzz_1e21_V_per_m2": -0.61, "asymmetry": 0.0}, "P2": {"Vzz_1e21_V_per_m2": -0.55, "asymmetry": 0.0}, "S1": {"Vzz_1e21_V_per_m2": -18.0, "asymmetry": 0.89, "Vzz_axis": "at 88° to its shortest bond (to P)", "isotope": "33S", "quadrupole_coupling_size_MHz": 30.2, "highest_NQR_line_MHz": 16.9}, "S2": {"Vzz_1e21_V_per_m2": -18.3, "asymmetry": 0.88, "Vzz_axis": "at 87° to its shortest bond (to P)", "isotope": "33S", "quadrupole_coupling_size_MHz": 30.6, "highest_NQR_line_MHz": 17.2}}}, "ground_state": {"method": "r²SCAN+rVV10", "program": "dft", "energy_above_hull_meV_per_atom": 14, "magnetic_order": "none"}, "notes_on_the_results": {"notes": ["By Löwdin's projections, S1's p orbital along the axis of Vzz holds 1.79 electrons, and the two across it 1.31 each on average; S2's p orbital along the axis of Vzz holds 1.79 electrons, and the two across it 1.31 each on average. These counts move charge from anions to cations, so they compare only between sites with like neighbours, and to about 0.03 electron. In our tests such counts followed large changes of a gradient, but not always those of about 10%.", "Where the asymmetry is near 1, Vzz's sign and axis say little."]}, "run_times": {"this_property": ["r²SCAN+rVV10 single point with electric field gradients (9 atoms, 200 k-points): 20 s on 4 vCPUs (AMD EPYC).", "r²SCAN+rVV10 single point (9 atoms, 200 k-points): 26 s on 4 vCPUs (AMD EPYC).", "Together these used 3.1 vCPU-minutes."]}}